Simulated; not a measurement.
{"compound": "La(C5H4SiMe3)3", "formula": "C24H39LaSi3", "g_per_mol": 550.7, "ligands_with_charges_guessed_from_their_bond_lengths": {"C5H4SiMe3": "C[Si](C)(C)c1cc[cH-]c1, bound by 5 C"}, "crystal": "The start is a measured structure (at 83 K, Peterson et al., 2013, doi:10.1021/om400116d; COD 4080712). As it's used here, it's in Pbca and is made of molecules, with 8 C24H39LaSi3 in a primitive cell.", "method": "Plane-wave PAW DFT in VASP 6.6.1, at 520 eV, without spin–orbit coupling. rev-vdW-DF2 relaxed the crystal, with its cell and in its starting symmetry unless a mode at Γ proved clearly unstable, and the free molecule. r²SCAN-D4, r²SCAN+rVV10 and, in all but the dearest crystals, PBE0-D4 are single points on those structures. The compound is taken to stay this crystal and to evaporate whole: melting, other crystal forms, the loss of a ligand and decomposition weren't calculated, so a value doesn't show that it can be sublimed. Each molecule is in a cube that keeps it over 9 Å from its images, with a dipole correction. The crystal's k-mesh is 2×1×1 for its energies, in a primitive cell of 8.3×21.8×29.1 Å, and repeats over at least 10.5 Å for its relaxation. PBE0's exact exchange is cut off at 7 Å in both phases. No larger or smaller molecule was tried in the vapour. Its vibrations weren't calculated, so it has no vapour pressure, and the crystal's stability is untested.", "known_errors": ["In a check against measurements, rev-vdW-DF2 met our marks for enthalpies and temperatures, but missed our mark for changes between like compounds. They're mostly halides, carbonyls, cyclopentadienyls and β-diketonates, with no amide or alkoxide. Some vibrations, single points and gases' shapes were redone after its first scores.", "On 69 measured crystals the enthalpy's mean error was 13% in rev-vdW-DF2, 13% in r²SCAN-D4, 19% in r²SCAN+rVV10 and 11% in PBE0-D4, with biases of +8%, +3%, +17% and +3%. Part of that is the measurements', as two of one compound differ by 13% on average, in the 39 that have several. In rev-vdW-DF2 the change between 92 like pairs was off by 14 kJ/mol (81% of its mean size), with the right sign in 40 of the 53 changes of 10 kJ/mol or more.", "On 29, the kelvins at which a measured pressure is reached were off by 8%, 12%, 8% and 12%, in that order of methods, and the pressures by a mean 1.0, 1.6, 1.0 and 1.7 powers of ten. For the 16 metal-organics, hypothetical packings included, log10 of the calculated pressure over the measured one averaged +1.2, +1.9, +0.1 and +2.4, and 9 M(acac)3's entropies of sublimation were 12 to 20% too high, which r²SCAN+rVV10's high enthalpies offset.", "Hypothetical packings were off by 24% in 25 enthalpies and 15% in 6 temperatures, in rev-vdW-DF2. The worst temperature, ZrBr4's, was off by -44%.", "A second DFT program, our DFT code, repeated 44 early crystals' static energies on the same structures. It differed by a mean 1.5% in r²SCAN+rVV10, but was always lower in rev-vdW-DF2: by 4 to 7% for compounds with carbon, and by up to 18% for halides.", "In small crystals, 680 eV (six tested) or finer grids (five) moved the static energies by 0.6% at most. Another 3 Å on the least vacuum and the mesh's least repeat (eleven) moved them by up to 0.3%, or 2% in SbI3. A larger cell for the vibrations moved six crystals' entropies by up to 1.6%, and their lowest optical modes by up to 7%, but in 39 whose first cell had forces of over 0.04 eV/Å it moved the entropy by up to 6%, and in 17 of those a low mode by 10 to 58%. ", "For a random 30 early molecules of over 35 atoms, a longer search of the gas's shapes, from another seed, gained at most 0.6 kJ/mol (0.3% of the static energy). "], "spin": {"net_unpaired_electrons": "0", "about": "No other spin of the crystal's own molecule was calculated."}, "sublimation": [{"change": "La(C5H4SiMe3)3, crystal → La(C5H4SiMe3)3, gas", "static_energy_kJ_per_mol": {"rev-vdW-DF2": 151.0, "r²SCAN-D4": 127.7, "r²SCAN+rVV10": 147.1, "PBE0-D4": 132.1, "range": "23.3 kJ/mol, 17% of their mean size"}, "enthalpy_at_298_K_kJ_per_mol_guessed_as_2RT_less": {"rev-vdW-DF2": 146.0, "r²SCAN-D4": 122.7, "r²SCAN+rVV10": 142.1, "PBE0-D4": 127.1, "range": "23.3 kJ/mol, 17% of their mean size"}}], "parts_of_the_first_static_energy_kJ_per_mol": {"parting_the_rigid_molecules_in_rev-vdW-DF2": 165.6, "their_relaxing_in_the_gas_in_rev-vdW-DF2": -14.6, "the_D4_term_of_r²SCAN-D4": 95.4, "the_D4_term_of_PBE0-D4": 151.1}, "in_rev-vdW-DF2": {"mean_bonds_Å": {"measured": {"La–C": 2.829}, "relaxed_crystal": {"La–C": 2.829}, "gas": {"La–C": 2.838}}, "crystal": {"density_g_per_cm3": 1.386, "short_contacts_between_molecules_Å": {"C···H": 2.7, "H···H": 2.22, "C···C": 3.46}, "space_group": "Pbca", "hall_symbol": "-P 2ac 2ab", "cell_Å_and_degrees": [8.327, 21.782, 29.109, 90.0, 90.0, 90.0], "fractional_sites": "La 0.0723 0.2679 0.1251; Si 0.2157 0.3993 0.0251; Si 0.2397 0.1093 0.1804; Si 0.7582 0.4094 0.1485; C 0.2227 0.4546 0.0750; C 0.4009 0.4141 0.9893; C 0.0333 0.4112 0.9880; C 0.4362 0.0933 0.1509; C 0.2325 0.0643 0.2358; C 0.0669 0.0837 0.1430; C 0.5722 0.4203 0.1844; C 0.9339 0.4298 0.1867; C 0.7492 0.4616 0.0970; C 0.2103 0.2124 0.0470; C 0.3442 0.2302 0.0744; C 0.2487 0.2969 0.2048; C 0.0938 0.2808 0.2217; C 0.7568 0.2217 0.1288; C 0.7768 0.2414 0.0825; C 0.1383 0.2663 0.0293; C 0.3526 0.2949 0.0741; C 0.3228 0.2427 0.1882; C 0.0721 0.2173 0.2147; C 0.7511 0.2745 0.1571; C 0.7844 0.3062 0.0826; C 0.2247 0.3185 0.0460; C 0.2134 0.1926 0.1934; C 0.7698 0.3279 0.1289; H 0.1156 0.4515 0.0971; H 0.2331 0.5026 0.0632; H 0.3287 0.4447 0.0966; H 0.4000 0.3858 0.9578; H 0.4089 0.4626 0.9788; H 0.5102 0.4024 0.0088; H 0.0309 0.3762 0.9606; H 0.0368 0.4567 0.9713; H 0.9196 0.4075 0.0071; H 0.5379 0.1125 0.1705; H 0.4404 0.1124 0.1159; H 0.4546 0.0434 0.1478; H 0.1175 0.0716 0.2538; H 0.3295 0.0785 0.2593; H 0.2455 0.0145 0.2295; H 0.0722 0.0342 0.1358; H 0.0673 0.1076 0.1095; H 0.9505 0.0932 0.1598; H 0.5650 0.4672 0.1985; H 0.5738 0.3879 0.2135; H 0.4624 0.4115 0.1643; H 0.9291 0.4786 0.1965; H 0.9280 0.4029 0.2187; H 0.0525 0.4213 0.1709; H 0.7446 0.5102 0.1076; H 0.6405 0.4521 0.0765; H 0.8537 0.4560 0.0742; H 0.1723 0.1654 0.0399; H 0.4270 0.2002 0.0925; H 0.3017 0.3427 0.2053; H 0.0063 0.3114 0.2373; H 0.7455 0.1742 0.1403; H 0.7828 0.2124 0.0521; H 0.0349 0.2675 0.0063; H 0.4454 0.3218 0.0913; H 0.4429 0.2402 0.1734; H 0.9647 0.1917 0.2245; H 0.7359 0.2742 0.1944; H 0.7975 0.3347 0.0520"}, "gas": {"La(C5H4SiMe3)3": {"search": "The learned potential OrbMol-v2 relaxed 48 shaken starts, with any groups turned, and no other isomer tried. DFT relaxed the shape that it has in the crystal's start, and the potential's lowest. The second ended lower, by 2.4 kJ/mol.", "ligand_atoms_at_bonding_distance": "La has 15 C", "dipole_D": 1.21, "structure_Å": "La 0.182 0.212 0.291; Si -0.998 -2.289 2.831; Si 2.863 2.628 -1.495; Si -2.644 -1.579 -2.376; C -0.724 -2.866 1.041; C -0.085 -3.462 3.977; C -2.843 -2.280 3.185; C 2.191 3.726 -0.111; C 4.719 2.917 -1.617; C 2.047 3.070 -3.132; C -3.521 -1.037 -3.952; C -1.226 -2.723 -2.863; C -3.868 -2.498 -1.277; C -0.108 1.726 2.698; C 1.203 1.182 2.778; C 2.625 -1.226 -0.040; C 1.951 -1.400 -1.281; C -1.272 2.124 -1.214; C -2.118 1.824 -0.113; C -1.028 0.658 2.806; C 1.085 -0.218 2.924; C 2.991 0.133 0.066; C 1.913 -0.147 -1.932; C -1.243 0.989 -2.061; C -2.587 0.503 -0.276; C -0.304 -0.567 2.933; C 2.539 0.833 -1.098; C -2.052 -0.041 -1.492; H -1.247 -2.220 0.306; H -1.130 -3.877 0.866; H 0.348 -2.906 0.782; H -0.444 -4.497 3.863; H 0.998 -3.458 3.770; H -0.223 -3.166 5.029; H -3.048 -1.927 4.207; H -3.271 -3.290 3.083; H -3.383 -1.619 2.487; H 1.105 3.603 0.039; H 2.372 4.791 -0.332; H 2.687 3.499 0.847; H 5.159 2.305 -2.420; H 5.224 2.643 -0.677; H 4.949 3.974 -1.828; H 2.451 2.452 -3.951; H 2.237 4.124 -3.389; H 0.957 2.923 -3.108; H -2.831 -0.497 -4.621; H -4.358 -0.359 -3.722; H -3.922 -1.901 -4.507; H -1.598 -3.545 -3.497; H -0.457 -2.182 -3.438; H -0.736 -3.174 -1.986; H -4.244 -3.397 -1.792; H -4.738 -1.863 -1.044; H -3.425 -2.825 -0.324; H -0.355 2.784 2.607; H 2.131 1.752 2.759; H 2.842 -2.009 0.687; H 1.562 -2.339 -1.674; H -0.775 3.076 -1.399; H -2.356 2.496 0.710; H -2.113 0.750 2.779; H 1.917 -0.917 3.007; H 3.530 0.576 0.903; H 1.477 0.043 -2.912; H -0.710 0.924 -3.009; H -3.275 -0.013 0.396"}}}, "run_times": ["r²SCAN single point on a molecule, to choose its spin, in VASP (67 atoms): 79 s on 32 vCPUs (AMD EPYC).", "rev-vdW-DF2 relaxation of a crystal and its cell in VASP, 4 runs (536 atoms): 10,181 to 25,152 s each on 32 vCPUs (AMD EPYC, Intel Xeon).", "single points on a crystal, up to r²SCAN+rVV10, in VASP (536 atoms): 6,466 s on 32 vCPUs (AMD EPYC).", "single points on a crystal, up to PBE0, in VASP (536 atoms): 35,801 s on 32 vCPUs (Intel Xeon).", "rev-vdW-DF2 single point on a molecule in its crystal's shape, in VASP (67 atoms): 138 s on 32 vCPUs (AMD EPYC).", "a search of a molecule's shapes, with the learned potential OrbMol-v2 (67 atoms): 519 s on 8 vCPUs (Intel Xeon).", "rev-vdW-DF2 relaxation of a molecule in VASP, 2 runs (67 atoms): 1,572 to 3,758 s each on 32 vCPUs (AMD EPYC, Intel Xeon).", "single points on a molecule, up to r²SCAN+rVV10, in VASP (67 atoms): 530 s on 32 vCPUs (Intel Xeon).", "single points on a molecule, up to PBE0, in VASP (67 atoms): 884 s on 32 vCPUs (AMD EPYC)."]}